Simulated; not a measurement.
{"formula": "K2CdFeCl6", "space_group": "P-1", "property": "band gap", "method": {"name": "HSE06, without phonons or spin–orbit coupling", "program": "dft", "known_error": "In our tests on 44 magnetic insulators of 3d metals, HSE06 missed the measured gap, mostly an edge of absorption, by 0.7 eV on average, and was usually too wide."}, "notes": ["Whether the gap is direct is judged in the zone of the magnetic cell, which is twice as large as the crystal's primitive cell and folds its bands.", "Excitations within a partly filled d shell can absorb light far below this gap.", "The remaining notes are on the crystal's structure and ground state.", "r²SCAN+U+rVV10 can choose the wrong magnetic order, or give one to a crystal that really has none.", "With a U, an order of the d orbitals can distort a crystal far more than it really does."], "structure": {"cell": {"a": 6.899, "b": 6.961, "c": 7.107, "alpha": 119.03, "beta": 118.76, "gamma": 90.39}, "sites": [["K", "2i", 0.2505, 0.7467, 0.5016], ["Cd", "1a", 0, 0, 0], ["Fe", "1e", 0.5, 0.5, 0], ["Cl", "2i", 0.1944, 0.3203, 0.9947], ["Cl", "2i", 0.2528, 0.2632, 0.5084], ["Cl", "2i", 0.3216, 0.8112, 0.0088]], "relaxed_in": "r²SCAN+U+rVV10 (U = 2.5 eV on Fe)", "starting_structure": "a calculated one from the Alexandria database"}, "values": {"band_gap_eV": 3.4, "gap_type": "indirect", "least_direct_gap_eV": 3.55, "sizes_of_the_largest_moments_within_atomic_spheres_μB": {"Fe": 3.59}}, "ground_state": {"method": "r²SCAN+U+rVV10", "program": "dft", "energy_above_hull_meV_per_atom": 33, "band_gap_eV": 2.87, "magnetic_order": "antiferromagnetic"}, "notes_on_the_results": {"notes": ["The remaining notes are on the crystal's structure and ground state.", "The crystal's relaxation began in space group R-3 with 10 atoms in the primitive cell, and didn't keep that symmetry."]}, "run_times": {"this_property": ["HSE06 single point with band energies (20 atoms, 18 k-points, bands at 6 k-points, spin-polarised): 2.8 min on 16 vCPUs (Intel Xeon)."]}}